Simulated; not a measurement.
{"formula": "AgZnF6", "space_group": "P-31c", "property": "phonon spectrum", "method": {"name": "harmonic phonons by finite displacements in r²SCAN", "program": "The DFT code for the forces and phonopy 4.13 for the interpolation, with our own scripts for the force constants and sums", "known_error": "In our tests of r²SCAN on magnetic insulators, mostly with a U, the highest optical frequency at Γ, without any longitudinal shift, was typically 1% from the measured one and at worst 35% (17 crystals), and the entropy, which lacks the spins' part, up to 22% too low (4)."}, "notes": ["The force constants are from frozen waves at 6 distinct wavevectors, on a superlattice that is at least 9 Å across.", "Its magnetic state has less symmetry than its space group, as has any distortion that comes with it, which can split modes, and where it makes two kinds of one named point, the softer is listed.", "The LO–TO splitting is from Born charges and ε∞ found by perturbation theory with PBEsol+U, on the crystal as relaxed in PBEsol+U, with a U of 5 eV on Ag, so the longitudinal modes and the highest frequency are less sure than the rest.", "On a superlattice under 10 Å across the displacements may be off by 5% or more, since it has few of the long waves on which they rest.", "The sums over the modes are given whether or not the crystal survives to each temperature, and leave out anharmonicity, thermal expansion and the spins' part.", "An instability between the calculated wavevectors could be missed, as could a weak one to a uniform strain.", "The Debye temperature is that of a Debye spectrum with the same mean frequency, and can lie far from the usual one, which rests on the sound waves.", "The dispersion's lines are in the reciprocal axes of the conventional cell, and run from Γ up to the wave that doubles the primitive cell. A point with * is interpolated, which is least sure for the lowest branches, and can make a real mode imaginary. At ζ = 0 the longitudinal modes have their shift for that direction. On a superlattice under 10 Å across, a low mode with * can be off by half or more, as one was in our test of HfVGe. The moments make some equivalent directions unlike. Each line is only one of those, and its indices don't say which.", "The remaining notes are on the crystal's structure and ground state.", "r²SCAN can choose the wrong magnetic order, or give one to a crystal that really has none."], "caution": "The crystal's structure or ground state is in some doubt; see the notes after the results.", "values": {"has_imaginary_modes": false, "highest_frequency_cm-1": 586, "optical_frequencies_at_gamma_cm-1": [89, 90, 91, 98, 129, 133, 134, 134, 148, 170, 172, 177, 179, 183, 183, 190, 200, 209, 209, 211, 221, 222, 248, 251, 270, 272, 275, 280, 281, 288, 305, 311, 316, 332, 348, 404, 426, 455, 480, 482, 488, 531, 551, 558, 586], "frequencies_at_zone_boundary_cm-1": {"A": [49, 49, 51, 51, 75, 75, 120, 120, 125, 125, 155, 155, 167, 167, 179, 179, 182, 182, 204, 204, 206, 206, 223, 223, 239, 239, 252, 252, 265, 265, 288, 288, 302, 302, 312, 312, 341, 341, 410, 410, 471, 471, 488, 488, 543, 543, 580, 580], "M": [61, 75, 87, 92, 103, 104, 109, 118, 123, 124, 134, 142, 149, 153, 155, 163, 172, 179, 204, 209, 210, 217, 223, 226, 242, 243, 252, 254, 261, 264, 280, 281, 297, 312, 315, 317, 340, 348, 432, 433, 448, 461, 483, 486, 534, 556, 561, 583], "L": [75, 77, 84, 85, 95, 102, 118, 122, 124, 125, 133, 140, 141, 151, 151, 175, 178, 186, 189, 204, 213, 216, 218, 235, 247, 250, 250, 252, 252, 257, 289, 295, 297, 302, 314, 319, 338, 341, 425, 443, 449, 459, 483, 485, 546, 547, 571, 575]}, "dispersion_cm-1": {"(ζ, 0, 0)": {"ζ = 0": [0, 0, 0, 89, 90, 91, 98, 129, 133, 134, 134, 149, 170, 173, 177, 181, 183, 187, 190, 200, 209, 209, 211, 221, 222, 248, 251, 270, 273, 275, 280, 281, 289, 305, 311, 316, 332, 348, 404, 428, 455, 480, 482, 497, 532, 553, 564, 586], "ζ = 1/4*": [34, 49, 67, 90, 93, 101, 105, 126, 127, 134, 137, 145, 156, 158, 166, 173, 177, 184, 199, 203, 209, 212, 220, 228, 237, 242, 246, 250, 265, 275, 278, 287, 299, 306, 311, 319, 332, 352, 410, 431, 455, 474, 483, 488, 537, 555, 570, 575], "ζ = 1/2": [61, 75, 87, 92, 103, 104, 109, 118, 123, 124, 134, 142, 149, 153, 155, 163, 172, 179, 204, 209, 210, 217, 223, 226, 242, 243, 252, 254, 261, 264, 280, 281, 297, 312, 315, 317, 340, 348, 432, 433, 448, 461, 483, 486, 534, 556, 561, 583]}, "(ζ, ζ, 0)": {"ζ = 0": [0, 0, 0, 89, 90, 91, 98, 129, 133, 134, 134, 148, 170, 174, 177, 180, 183, 190, 190, 200, 209, 209, 211, 221, 222, 248, 251, 270, 272, 275, 280, 281, 289, 305, 311, 316, 332, 348, 404, 432, 455, 480, 482, 491, 531, 556, 564, 586], "ζ = 1/3*": [81, 86, 88, 89, 95, 96, 110, 110, 116, 134, 137, 144, 147, 150, 153, 164, 165, 188, 202, 204, 208, 221, 223, 229, 242, 251, 252, 258, 262, 263, 280, 280, 290, 299, 315, 324, 358, 360, 422, 433, 446, 453, 485, 486, 539, 557, 566, 574], "ζ = 1/2": [61, 75, 87, 92, 103, 104, 109, 118, 123, 124, 134, 142, 149, 153, 155, 163, 172, 179, 204, 209, 210, 217, 223, 226, 242, 243, 252, 254, 261, 264, 280, 281, 297, 312, 315, 317, 340, 348, 432, 433, 448, 461, 483, 486, 534, 556, 561, 583]}, "(0, 0, ζ)": {"ζ = 0": [0, 0, 0, 89, 90, 91, 98, 129, 133, 134, 134, 148, 172, 177, 178, 183, 183, 190, 190, 200, 209, 209, 211, 221, 222, 248, 251, 270, 272, 275, 280, 281, 288, 305, 311, 316, 332, 348, 404, 426, 455, 480, 482, 495, 532, 551, 569, 586], "ζ = 1/4*": [25, 26, 39, 71, 74, 105, 109, 112, 129, 131, 149, 152, 167, 172, 181, 181, 183, 185, 198, 202, 206, 211, 213, 222, 229, 247, 252, 260, 266, 271, 284, 285, 298, 303, 306, 325, 326, 349, 404, 420, 461, 479, 482, 493, 535, 549, 573, 585], "ζ = 1/2": [49, 49, 51, 51, 75, 75, 120, 120, 125, 125, 155, 155, 167, 167, 179, 179, 182, 182, 204, 204, 206, 206, 223, 223, 239, 239, 252, 252, 265, 265, 288, 288, 302, 302, 312, 312, 341, 341, 410, 410, 471, 471, 488, 488, 543, 543, 580, 580]}}, "density_of_states": {"bin_width_cm-1": 40, "percent_of_modes": [1, 5, 10, 14, 10, 12, 13, 9, 5, 1, 4, 4, 4, 4, 4]}, "mean_frequency_cm-1": 261, "mean_frequency_by_element_cm-1": {"Ag": 231, "Zn": 193, "F": 277}, "debye_temperature_of_the_mean_frequency_K": 500, "widest_gap_cm-1": 26, "branch_groups": [{"branches": 38, "range_cm-1": [0, 376], "kinetic_energy_percent": {"F": 72, "Zn": 15, "Ag": 13}}, {"branches": 6, "range_cm-1": [391, 505], "kinetic_energy_percent": {"F": 90}}, {"branches": 4, "range_cm-1": [531, 586], "kinetic_energy_percent": {"F": 76, "Ag": 24}}], "zero_point_energy_meV_per_atom": 48.5, "vibrational_free_energy_meV_per_atom": {"50 K": 48, "100 K": 46, "200 K": 33, "298 K": 11, "600 K": -95, "1000 K": -294}, "vibrational_entropy_J_per_K_mol_atoms": {"50 K": 1.9, "100 K": 7.0, "200 K": 17.3, "298 K": 25.3, "600 K": 41.3, "1000 K": 53.7}, "isochoric_heat_capacity_J_per_K_mol_atoms": {"50 K": 4.2, "100 K": 11.0, "200 K": 18.4, "298 K": 21.4, "600 K": 23.9, "1000 K": 24.6}, "isochoric_specific_heat_at_298_K_J_per_g_K": 0.596, "mean_on_site_force_constant_N_per_m": {"Ag": 533, "Zn": 185, "F": 108}, "rms_displacement_along_one_axis_at_298_K_Å": {"Ag": 0.082, "Zn": 0.092, "F": 0.119}, "rms_displacement_along_one_axis_at_0_K_Å": {"Ag": 0.035, "Zn": 0.043, "F": 0.066}, "rms_displacement_by_axis_at_298_K_Å": {"Ag": {"c": 0.076, "perpendicular to c": 0.085}, "Zn": {"c": 0.087, "perpendicular to c": 0.095}, "F": {"c": 0.121, "perpendicular to c": 0.118}}}, "structure": {"cell": {"a": 4.95, "c": 9.388}, "sites": [["Ag", "2b", 0, 0, 0], ["Zn", "2c", "1/3", "2/3", 0.25], ["F", "12i", 0.0171, 0.3345, 0.1249]], "relaxed_in": "r²SCAN", "starting_structure": "a calculated one from the Alexandria database"}, "ground_state": {"method": "r²SCAN", "program": "dft", "energy_above_hull_meV_per_atom": 7, "magnetic_order": "antiferromagnetic"}, "notes_on_the_results": {"notes": ["The optical frequencies at Γ are without the shift of the longitudinal modes, which takes none above the highest.", "The zone's boundary is listed only where a wave doubles the cell. The softest mode there has 45% of its kinetic energy on F, 35% on Ag and 21% on Zn, and moves the atoms mostly perpendicular to c. F moves furthest.", "The forces are those of its calculated antiferromagnetic order at 0 K.", "The remaining notes are on the crystal's structure and ground state.", "In its magnetic order, a distortion strains the crystal by up to 1.2% and shifts atoms by up to 0.09 Å, which is averaged out in the structure that is given.", "Without a U, the gap in r²SCAN of a compound with moments on an open d shell can be several times too narrow."]}, "run_times": {"this_property": ["r²SCAN single point, 119 runs (spin-polarised): from 46 s (32 atoms, 160 k-points) to 7.7 min (64 atoms, 80 k-points) on 16 vCPUs (Intel Xeon), summing to 5.5 h.", "PBEsol+U single point, 6 runs (32 atoms, 24 k-points, spin-polarised): 15 to 42 s each on 4 vCPUs, summing to 3.2 min.", "PBEsol+U single point, 2 runs (32 atoms, spin-polarised): 24 s (90 k-points) and 25 s (128 k-points) on 16 vCPUs (Intel Xeon).", "PBEsol+U search for the lowest filling of the orbitals (32 atoms, 12 k-points, spin-polarised, light settings): 21 s on 4 vCPUs (Intel Xeon).", "PBEsol+U relaxation (32 atoms, 54 k-points, spin-polarised, 8 steps): 34 s on 16 vCPUs (Intel Xeon).", "PBEsol+U single point with band energies, 3 runs (32 atoms, 90 k-points, spin-polarised): from 32 s (bands at 10 k-points) to 1.8 min (bands at 131 k-points) on 16 vCPUs (Intel Xeon), summing to 3.1 min.", "PBEsol+U DFPT permittivity and Born charges with their ground state (32 atoms, 90 k-points, 896-point k-mesh for the field's response in a reduced basis, spin-polarised): 25 min on 32 vCPUs (Intel Xeon).", "phonopy, phonon spectrum and thermal properties from given force constants (16 atoms): 8 s on 4 vCPUs (AMD EPYC).", "phonopy, phonon density of states from given force constants (16 atoms): 6 s on 4 vCPUs (AMD EPYC).", "phonopy, phonon dispersion from given force constants (16 atoms): 2 s on 4 vCPUs (AMD EPYC).", "Together these used 102 vCPU-hours."]}}